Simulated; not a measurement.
{"title": "Solution and diffusion of Cl in amorphous Ta₅₀Si₂₀N₃₀", "host": "amorphous Ta₅₀Si₂₀N₃₀", "guest": "Cl", "method": "Plane-wave PAW DFT in VASP 6.6.1, as means over periodic cells of 100 to 120 atoms that learned potentials quenched. The learned potential PET-MAD-S 1.6 mapped the guest's sites and hops. r²SCAN chose among them, and relaxed the lowest site and the highest saddle. PBEsol and RPBE are single points on those structures, scaled to their own volumes of the host, and may themselves prefer others. The searches, relaxations and vibrations used 400 eV, the k-point (¼, ¼, ¼), Gaussian smearing of 0.15 eV and, for most elements, cheaper PAW files. The final single points used 500 eV, a shifted 2×2×2 mesh and smearing of 0.1 eV, extrapolated to none, with the files N_GW_new, Si, Cl_h, Ta_pv. Atoms were moved without spin. r²SCAN's final run was repeated from starting moments for the glass alone, and for another structure if that or a rough test of its own gained over 0.01 eV. The lower counts, and the other methods have no spin. r²SCAN favours moments, so a few μB in a cell needn't mean that the real glass is magnetic. The potential's own forces on the glass alone were subtracted from it, and we added weak springs against the glass's rearrangements, which it puts too low. Sites and tops were ranked by DFT's single points, less the potential's estimate of their further relaxation, and it also chose the steps of DFT's relaxations. The highest saddle was converged on DFT's forces, has a negative curvature along its mode, and was relaxed to both sides. The energies of the other sites and tops are r²SCAN's single points at structures that the potential relaxed, and so are too high, and can lie over the converged saddle. The chain's neighbours and jumps are all the potential's, and its sample of places is spread evenly over the potential's ranking.", "lab_check": "This sort of case hasn't been checked against measurements. For H in metallic glasses, the same calculation mostly gave barriers that were too high, by 30 to 80%, and too low a D.", "known_errors": "Six cells with H, O or F were repeated in r²SCAN in four ways: on a 3×3×3 mesh, at 600 eV with more exact PAW files, relaxed on the final settings, and in a second program (our DFT code). The activation energy of diffusion moved by at most 0.08 eV or 6%, and the solution energy by at most 0.03 eV or 14% for H, and 0.11 eV or 3% for O and F. The search can err by more. A harder map, from another seed, changed neither energy in three cells with H. In six with O or F it left the solution energy alone, and changed the activation energy by −7 to +3%, or once by −13% through a fall of the glass's own. In three with Cl it moved the solution energy by −0.9 to +0.2 eV (up to 70%), and the activation energy by −8 to +39%. Relaxing four more sites in DFT gave a lower total energy in 2 of 12 cells with O or F, by 8 and 24% of the activation energy, perhaps through falls of the glass's own. No other guest had these tests. They came before a further search, with the guest in each host atom's place, which a cell names if it had it. Between the cells of one glass, the activation energy of diffusion has a standard deviation of about 15%. The solution energy's is 0.06 eV for H in alloys and 0.2 eV in nitrides and carbides (of a typical 0.4 eV), 0.2 to 0.3 eV for N, O and F (about 10%), 0.3 to 0.4 eV for B, C and Cl (35 to 50%), and 0.2, 0.45 and 0.7 eV for He, S and Ar (about 20%). Br's is 0.7 eV, as large as its typical value. A smaller difference between two hosts may be chance.", "the_host": {"cells": "3 periodic cells with no surface, chosen from four or five for a low energy and no strong Bragg peak, though so small a cell can be partly ordered or demixed. Learned potentials quenched them from the melt (NEP89, under 1 GPa, at about 9, 30 and 100 K/ps), with springs to keep hot anions from pairing. The learned PET-MAD-S 1.6 annealed each briefly and kept whichever of 750 or more local disturbances, swaps of unlike atoms among them, lowered it, and r²SCAN relaxed it to about zero stress, in our DFT code, which also gave its density and modulus. Such a glass can still settle further, and a deposited film can be more porous, less pure or crystalline.", "atoms_in_a_cell": {"N": 33, "Si": 22, "Ta": 55}, "density_g_cm3": 12.28, "rough_bulk_modulus_GPa": 220.0, "N_within_2.2_Å_of_a_Si_by_cell": [0.1, 0.2, 0.1], "caveat": "So fast a quench may leave Si with fewer N than a real film has."}, "definitions": "The guest is one added, neutral atom in a cell of fixed size. No atom is taken out, so a slow reaction with the film could end lower. Its solution energy is that of the lowest site found, over the glass and one atom's share of Cl₂ gas, in the same method. The activation energy of permeation is that of the highest saddle on the lowest chain of hops found that repeats without end, in whichever direction is easiest, from the same zero, and can be negative. That of diffusion is the difference of the two. Both are for a dilute guest that has found the lowest site, with no pores, surfaces or other guests, and none of the three includes vibrations. A chain restores the glass once in each period, so any easier way that leaves it changed, as by trading places with its atoms, is missed. Sites at which the potential shows that the glass has had a fall of its own aren't used. Where DFT still finds that the glass's moves at the site or the saddle lower it without the guest, that energy counts from the lower glass. The guest's own damage can hide such a fall, and none is taken out of the total energies of the chain and the other places. Vibrations are the guest's own, harmonic, with the host held, and at the saddle the two highest count. All three can be real there, since the unstable mode also moves the host. A zero-point term is to be added to its energy. D can be off by several orders of magnitude, and by most when cold. It's the chain's mean squared jump times the quantum harmonic rate from the lowest site over the highest saddle, with no tunnelling, no other sites filled and no other saddles. Its mean over the cells is geometric. A partial volume comes from the rise in pressure and the host's rough bulk modulus, and so does the estimated change at a relaxed volume, which isn't included in any value. Neighbours are at most 15% farther than the nearest atom, or 28% once each distance is divided by the sum of the two covalent radii. atoms_near gives the x, y and z from the guest, in Å, of the atoms within 3.4 Å. Charges are Bader's.", "means_over_the_cells": {"solution_energy_eV": {"r²SCAN": -0.18, "PBEsol": -0.23, "RPBE": 0.46}, "activation_energy_of_permeation_eV": {"r²SCAN": 3.95, "PBEsol": 3.73, "RPBE": 4.1}, "activation_energy_of_diffusion_eV": {"r²SCAN": 4.13, "PBEsol": 3.96, "RPBE": 3.64}, "zero-point_terms_eV": {"r²SCAN": {"solution_energy": 0.03, "activation_energy_of_permeation": 0.02, "activation_energy_of_diffusion": -0.01}}, "log10_of_D_in_m²_per_s": {"25 °C": {"r²SCAN": -76.8, "PBEsol": -73.8, "RPBE": -68.4, "spread": 8.4}, "100 °C": {"r²SCAN": -62.7, "PBEsol": -60.4, "RPBE": -56.0, "spread": 6.7}, "400 °C": {"r²SCAN": -37.8, "PBEsol": -36.5, "RPBE": -34.1, "spread": 3.7}}, "log10_of_the_ideal_gas's_pressure_in_bar_that_half_fills_the_lowest_site": {"25 °C": {"r²SCAN": 4.0, "PBEsol": 2.3, "RPBE": 25.8, "spread": 23.4}, "100 °C": {"r²SCAN": 5.1, "PBEsol": 3.7, "RPBE": 22.5, "spread": 18.7}, "400 °C": {"r²SCAN": 6.9, "PBEsol": 6.1, "RPBE": 16.5, "spread": 10.4}}}, "methods_agree_on_the_sign_of": {"solution_energy": false, "activation_energy_of_permeation": true}, "methods'_spread_as_a_%_of_the_activation_energy_of_diffusion": 12, "by_cell": {"cell 1": {"search": "On the potential, 220 starts, 100 shakes of the lower sites and 593 rough paths gave sites at 113 places over 1 Å apart, and 52 saddles. No saddles were found to join 31 of the paths that were refined, which count by their highest points. In its further search for the lowest site, 999 starts had the guest in a host atom's place, and that atom in a hole beside it.", "solution_energy_eV": {"r²SCAN": -0.06, "PBEsol": -0.09, "RPBE": 0.53}, "activation_energy_of_permeation_eV": {"r²SCAN": 4.76, "PBEsol": 4.53, "RPBE": 4.9}, "activation_energy_of_diffusion_eV": {"r²SCAN": 4.81, "PBEsol": 4.62, "RPBE": 4.37}, "r²SCAN": {"lowest_site": {"neighbours_Å": "Ta 2.54, Ta 2.60, N 2.72, Ta 2.77, Ta 2.87, Ta 2.88, N 2.88, N 2.92", "charge_e": -0.76, "cell's_moment_μB": {"with_the_guest": 0.0, "glass_alone": 0.0}, "wavenumbers_per_cm": "167, 247, 281", "partial_volume_Å³": 10.2, "estimated_change_at_a_relaxed_volume_eV": -0.09, "host's_largest_move_Å": "Si 3.04", "without_the_guest": "the glass relaxes to another state, at +1.13 eV on the searches' settings", "atoms_near": "Ta -1.17 -0.62 2.17; Ta 0.88 2.44 0.18; N 1.01 -0.44 2.48; Ta -1.47 -1.95 -1.31; Ta 1.42 -2.11 1.34; Ta 1.55 -1.77 -1.66; N -2.13 -1.83 0.63; N 0.31 -2.88 -0.34; Si -1.47 2.41 -1.21; Si -2.01 0.42 -2.34; Si 1.44 0.82 -2.64; N 2.44 1.57 1.23; Ta 3.20 0.45 -0.56"}, "highest_saddle": {"neighbours_Å": "Si 2.26, Ta 2.39, Ta 2.45, Si 2.46, Ta 2.47, Ta 2.65", "charge_e": -1.04, "cell's_moment_μB": {"with_the_guest": 0.0, "glass_alone": 0.0}, "wavenumbers_per_cm": "200, 280, 359", "partial_volume_Å³": 21.6, "estimated_change_at_a_relaxed_volume_eV": -0.3, "host's_largest_move_Å": "Si 1.64", "without_the_guest": "the glass relaxes back", "atoms_near": "Si -1.31 1.40 1.20; Ta 1.89 1.46 -0.07; Ta -1.41 -1.65 1.14; Si -0.71 -1.86 -1.43; Ta 1.44 -0.86 1.81; Ta -0.20 0.30 -2.63; N 1.80 1.01 -2.14; N 2.19 1.33 2.01; N 0.15 -2.50 2.21; N -1.07 2.26 -2.29"}, "total_energies_over_the_lowest_site's_on_the_searches'_settings_eV": {"an_even_sample_of_the_places": [["5 Ta", 1.13], ["1 N, 1 Si, 4 Ta", 2.36], ["1 Si, 2 Ta", 2.36], ["1 Si, 4 Ta", 2.82], ["1 N, 4 Ta", 3.39], ["1 N, 2 Si, 4 Ta", 3.26], ["2 Si, 5 Ta", 3.73], ["2 N, 4 Ta", 4.49], ["1 Si, 4 Ta", 5.04], ["1 N, 4 Ta", 5.63]], "one_period_of_the_chain": [{"from": "1 Si, 4 Ta", "site_eV": 1.01, "jump_Å": 3.5, "through": "2 Si, 4 Ta", "converged_saddle_eV": 4.82}, {"from": "1 N, 1 Si, 6 Ta", "site_eV": 2.75, "jump_Å": 0.3, "saddle": "none on the potential"}, {"from": "1 N, 7 Ta", "site_eV": 1.61, "jump_Å": 0.4, "through": "1 N, 1 Si, 6 Ta", "top_eV": 2.85}, {"from": "1 N, 1 Si, 6 Ta", "site_eV": 2.81, "jump_Å": 2.0, "through": "1 N, 4 Ta", "rough_path's_top_eV": 2.89}, {"from": "2 N, 1 Si, 3 Ta", "site_eV": 2.29, "jump_Å": 0.8, "through": "2 N, 1 Si, 4 Ta", "top_eV": 2.52}, {"from": "1 N, 2 Si, 4 Ta", "site_eV": 2.15, "jump_Å": 0.3, "through": "1 N, 2 Si, 4 Ta", "top_eV": 2.08}, {"from": "2 N, 2 Si, 5 Ta", "site_eV": 1.96, "jump_Å": 3.1, "through": "1 N, 1 Si, 2 Ta", "rough_path's_top_eV": 3.67}, {"from": "5 Ta", "site_eV": 1.13, "jump_Å": 1.8, "through": "1 Si, 2 Ta", "top_eV": 2.9}, {"from": "1 Si, 3 Ta", "site_eV": 2.94, "jump_Å": 1.3, "through": "2 Si, 3 Ta", "top_eV": 4.46}, {"from": "1 Si, 4 Ta", "site_eV": 2.75, "jump_Å": 1.7, "through": "1 Si, 5 Ta", "rough_path's_top_eV": 2.91}, {"from": "6 Ta", "site_eV": 2.79, "jump_Å": 0.4, "saddle": "none on the potential"}, {"from": "6 Ta", "site_eV": 2.84, "jump_Å": 2.0, "through": "5 Ta", "top_eV": 3.31}, {"from": "5 Ta", "site_eV": 3.23, "jump_Å": 1.4, "saddle": "none on the potential"}, {"from": "1 Si, 5 Ta", "site_eV": 1.3, "jump_Å": 1.1, "through": "1 Si, 6 Ta", "top_eV": 3.57}, {"from": "1 Si, 4 Ta", "site_eV": 2.82, "jump_Å": 2.2, "through": "1 Si, 2 Ta", "rough_path's_top_eV": 2.99}, {"from": "3 Si, 4 Ta", "site_eV": 0.79, "jump_Å": 0.6, "through": "1 Si, 4 Ta", "top_eV": 1.01}]}}}, "cell 2": {"search": "On the potential, 220 starts, 100 shakes of the lower sites and 688 rough paths gave sites at 122 places over 1 Å apart, and 41 saddles. No saddles were found to join 14 of the paths that were refined, which count by their highest points. Of its 214 minima, 1 wasn't used, as the glass there had made a move that, on the potential, also lowers it without the guest. In its further search for the lowest site, 1008 starts had the guest in a host atom's place, and that atom in a hole beside it.", "solution_energy_eV": {"r²SCAN": -0.35, "PBEsol": -0.47, "RPBE": 0.29}, "activation_energy_of_permeation_eV": {"r²SCAN": 4.28, "PBEsol": 3.83, "RPBE": 4.34}, "activation_energy_of_diffusion_eV": {"r²SCAN": 4.62, "PBEsol": 4.31, "RPBE": 4.05}, "r²SCAN": {"lowest_site": {"neighbours_Å": "Ta 2.46, Ta 2.50, Ta 2.51, Ta 2.57", "charge_e": -0.78, "cell's_moment_μB": {"with_the_guest": 0.0, "glass_alone": 0.0}, "wavenumbers_per_cm": "211, 286, 340", "partial_volume_Å³": 6.7, "estimated_change_at_a_relaxed_volume_eV": -0.05, "host's_largest_move_Å": "Ta 1.44", "without_the_guest": "the glass relaxes to another state, at +0.01 eV on the searches' settings, and with only some of those moves to one at -0.24", "atoms_near": "Ta -1.44 -1.71 1.03; Ta 2.14 0.52 -1.19; Ta 1.65 -1.04 1.58; Ta -1.16 2.28 -0.26; N 0.32 2.60 1.12; N 2.68 -1.33 -0.38; N -2.27 1.15 -1.60; N 0.87 2.17 -1.94; Si 0.01 -3.07 -0.79; N -2.32 1.84 1.33; Si -2.12 0.44 2.50; Si 0.64 -0.52 -3.21"}, "highest_saddle": {"neighbours_Å": "Ta 2.24, Si 2.40, Ta 2.41, N 2.51, Ta 2.54", "charge_e": -0.92, "cell's_moment_μB": {"with_the_guest": 0.0, "glass_alone": 0.0}, "wavenumbers_per_cm": "148, 312, 486", "partial_volume_Å³": 21.1, "estimated_change_at_a_relaxed_volume_eV": -0.29, "host's_largest_move_Å": "Ta 0.60", "without_the_guest": "the glass relaxes back", "atoms_near": "Ta 1.65 1.50 -0.14; Si -2.18 -1.00 -0.02; Ta 0.78 -2.28 0.09; N -1.16 -1.96 1.05; Ta -1.13 0.83 -2.12; Si -2.17 1.31 0.60; Si -0.69 -1.91 -2.10; Ta -1.14 -0.46 2.75; Ta 1.50 -0.53 -2.67; Si 0.73 1.32 2.74; Si 3.02 -0.83 -0.45; Ta 2.09 -0.95 2.41"}, "total_energies_over_the_lowest_site's_on_the_searches'_settings_eV": {"an_even_sample_of_the_places": [["4 Ta", 2.29], ["3 N, 5 Ta", 3.42], ["1 N, 6 Ta", 3.04], ["1 N, 4 Ta", 3.44], ["1 N, 4 Ta", 4.07], ["3 N, 4 Ta", 4.02], ["1 N, 1 Si, 3 Ta", 4.85], ["1 N, 1 Si, 3 Ta", 5.02], ["1 Si, 5 Ta", 5.53], ["1 Si, 4 Ta", 6.0]], "one_period_of_the_chain": [{"from": "2 Si, 4 Ta", "site_eV": 4.08, "jump_Å": 1.7, "through": "1 N, 1 Si, 3 Ta", "converged_saddle_eV": 4.81}, {"from": "1 Si, 4 Ta", "site_eV": 4.33, "jump_Å": 0.4, "through": "4 Ta", "top_eV": 4.23}, {"from": "4 Ta", "site_eV": 4.15, "jump_Å": 1.4, "through": "3 Ta", "top_eV": 4.46}, {"from": "1 Si, 4 Ta", "site_eV": 4.45, "jump_Å": 1.7, "through": "1 Si, 4 Ta", "top_eV": 4.59}, {"from": "1 Si, 5 Ta", "site_eV": 4.3, "jump_Å": 1.1, "saddle": "none on the potential"}, {"from": "1 Si, 3 Ta", "site_eV": 3.43, "jump_Å": 1.6, "through": "1 Si, 3 Ta", "top_eV": 3.52}, {"from": "1 Si, 4 Ta", "site_eV": 2.91, "jump_Å": 3.2, "through": "1 Si, 2 Ta", "rough_path's_top_eV": 4.47}, {"from": "1 Si, 5 Ta", "site_eV": 3.43, "jump_Å": 0.5, "through": "2 N, 1 Si, 5 Ta", "rough_path's_top_eV": 4.15}, {"from": "1 Si, 5 Ta", "site_eV": 3.13, "jump_Å": 1.3, "through": "1 Si, 4 Ta", "top_eV": 3.53}, {"from": "1 N, 1 Si, 3 Ta", "site_eV": 3.3, "jump_Å": 0.0, "through": "1 Si, 3 Ta", "top_eV": 3.28}, {"from": "1 N, 1 Si, 3 Ta", "site_eV": 3.1, "jump_Å": 2.9, "through": "1 N, 4 Ta", "top_eV": 4.55}, {"from": "2 N, 1 Si, 4 Ta", "site_eV": 3.53, "jump_Å": 0.0, "through": "2 N, 1 Si, 4 Ta", "top_eV": 3.46}, {"from": "2 N, 1 Si, 4 Ta", "site_eV": 3.35, "jump_Å": 2.7, "through": "2 N, 1 Si, 3 Ta", "top_eV": 4.66}, {"from": "4 N, 4 Ta", "site_eV": 2.82, "jump_Å": 0.1, "through": "4 N, 4 Ta", "top_eV": 2.81}, {"from": "4 N, 1 Si, 4 Ta", "site_eV": 1.62, "jump_Å": 3.1, "through": "1 N, 1 Si, 3 Ta", "rough_path's_top_eV": 4.33}, {"from": "3 N, 1 Si, 3 Ta", "site_eV": 3.94, "jump_Å": 2.6, "through": "2 N, 4 Ta", "top_eV": 4.52}, {"from": "1 N, 1 Si, 4 Ta", "site_eV": 3.84, "jump_Å": 1.5, "saddle": "none on the potential"}, {"from": "1 N, 4 Ta", "site_eV": 0.57, "jump_Å": 0.1, "saddle": "none on the potential"}, {"from": "1 N, 4 Ta", "site_eV": 1.15, "jump_Å": 2.6, "through": "1 Si, 4 Ta", "rough_path's_top_eV": 4.75}, {"from": "1 Si, 2 Ta", "site_eV": 4.39, "jump_Å": 2.6, "through": "2 Si, 3 Ta", "top_eV": 4.64}, {"from": "1 N, 1 Si, 4 Ta", "site_eV": 2.81, "jump_Å": 0.3, "through": "1 N, 1 Si, 4 Ta", "top_eV": 2.8}, {"from": "1 N, 1 Si, 4 Ta", "site_eV": 2.76, "jump_Å": 1.5, "through": "1 N, 4 Ta", "rough_path's_top_eV": 3.1}, {"from": "1 N, 6 Ta", "site_eV": 2.99, "jump_Å": 0.6, "through": "1 N, 4 Ta", "top_eV": 3.54}, {"from": "1 N, 4 Ta", "site_eV": 3.44, "jump_Å": 1.8, "through": "2 N, 4 Ta", "top_eV": 4.71}, {"from": "1 N, 5 Ta", "site_eV": 3.26, "jump_Å": 1.5, "through": "2 N, 4 Ta", "top_eV": 3.97}, {"from": "3 N, 4 Ta", "site_eV": 4.02, "jump_Å": 0.8, "through": "3 N, 5 Ta", "top_eV": 4.47}, {"from": "2 N, 3 Ta", "site_eV": 3.73, "jump_Å": 0.4, "saddle": "none on the potential"}, {"from": "1 N, 3 Ta", "site_eV": 3.29, "jump_Å": 1.3, "through": "3 N, 5 Ta", "top_eV": 4.5}, {"from": "3 N, 5 Ta", "site_eV": 4.18, "jump_Å": 1.5, "through": "2 N, 1 Si, 5 Ta", "top_eV": 4.51}]}}}, "cell 3": {"search": "On the potential, 220 starts, 100 shakes of the lower sites and 682 rough paths gave sites at 116 places over 1 Å apart, and 57 saddles. No saddles were found to join 22 of the paths that were refined, which count by their highest points. In its further search for the lowest site, 1009 starts had the guest in a host atom's place, and that atom in a hole beside it.", "solution_energy_eV": {"r²SCAN": -0.14, "PBEsol": -0.13, "RPBE": 0.57}, "activation_energy_of_permeation_eV": {"RPBE": 3.06}, "activation_energy_of_diffusion_eV": {"r²SCAN": 2.97, "PBEsol": 2.95, "RPBE": 2.49}, "r²SCAN": {"lowest_site": {"neighbours_Å": "Ta 2.48, Ta 2.48, Ta 2.55, N 2.75, N 2.78, N 2.81, Ta 2.89, Ta 3.04", "charge_e": -0.74, "cell's_moment_μB": {"with_the_guest": 0.0, "glass_alone": 0.0}, "wavenumbers_per_cm": "213, 261, 346", "partial_volume_Å³": 9.8, "estimated_change_at_a_relaxed_volume_eV": -0.08, "host's_largest_move_Å": "N 4.28", "without_the_guest": "the glass relaxes to another state, at +0.80 eV on the searches' settings"}, "highest_saddle": {"neighbours_Å": "Ta 2.50, Si 2.54, Ta 2.54, N 2.56, Si 2.60, Ta 2.62, N 2.65", "charge_e": -0.77, "cell's_moment_μB": {"with_the_guest": 0.0, "glass_alone": 0.0}, "wavenumbers_per_cm": "226, 243, 306", "partial_volume_Å³": 23.5, "estimated_change_at_a_relaxed_volume_eV": -0.35, "host's_largest_move_Å": "Si 1.47", "without_the_guest": "the glass relaxes back"}, "total_energies_over_the_lowest_site's_on_the_searches'_settings_eV": {"an_even_sample_of_the_places": [["1 N, 2 Si, 4 Ta", 1.95], ["2 Si, 2 Ta", 2.34], ["2 N, 4 Ta", 2.46], ["2 N, 4 Ta", 3.13], ["1 N, 1 Si, 5 Ta", 3.69], ["1 N, 1 Si, 4 Ta", 4.23], ["1 Si, 5 Ta", 3.73], ["3 N, 6 Ta", 3.79], ["1 N, 1 Si, 5 Ta", 5.02], ["2 N, 5 Ta", 5.1]], "one_period_of_the_chain": [{"from": "2 N, 2 Si, 2 Ta", "site_eV": 3.41, "jump_Å": 1.2, "through": "1 N, 1 Si, 3 Ta", "converged_saddle_eV": 3.05}, {"from": "1 N, 1 Si, 3 Ta", "site_eV": 2.23, "jump_Å": 1.6, "through": "1 N, 1 Si, 4 Ta", "top_eV": 2.83}, {"from": "2 N, 1 Si, 4 Ta", "site_eV": 2.34, "jump_Å": 1.6, "through": "2 N, 1 Si, 4 Ta", "top_eV": 2.59}, {"from": "2 N, 5 Ta", "site_eV": 2.02, "jump_Å": 0.1, "saddle": "none on the potential"}, {"from": "1 N, 5 Ta", "site_eV": 2.55, "jump_Å": 2.9, "through": "1 Si, 3 Ta", "converged_saddle_eV": 2.88}, {"from": "2 Si, 2 Ta", "site_eV": 2.34, "jump_Å": 0.9, "through": "3 N, 1 Si, 3 Ta", "top_eV": 2.83}, {"from": "3 N, 1 Si, 3 Ta", "site_eV": 2.83, "jump_Å": 1.2, "through": "2 N, 1 Si, 3 Ta", "converged_saddle_eV": 2.79}, {"from": "1 N, 1 Si, 4 Ta", "site_eV": 3.31, "jump_Å": 1.6, "through": "1 N, 1 Si, 5 Ta", "top_eV": 3.43}, {"from": "1 N, 3 Ta", "site_eV": 2.66, "jump_Å": 0.8, "through": "2 N, 2 Si, 4 Ta", "top_eV": 3.36}, {"from": "2 N, 2 Si, 4 Ta", "site_eV": 2.69, "jump_Å": 2.3, "through": "2 N, 1 Si, 4 Ta", "top_eV": 3.39}, {"from": "3 N, 2 Si, 3 Ta", "site_eV": 3.0, "jump_Å": 0.4, "through": "3 N, 3 Si, 3 Ta", "top_eV": 3.14}, {"from": "1 N, 3 Si, 3 Ta", "site_eV": 2.07, "jump_Å": 1.2, "through": "2 N, 3 Si, 5 Ta", "top_eV": 2.84}, {"from": "2 N, 4 Ta", "site_eV": 1.67, "jump_Å": 0.2, "through": "2 N, 1 Si, 4 Ta", "top_eV": 2.02}, {"from": "2 N, 1 Si, 4 Ta", "site_eV": 2.01, "jump_Å": 2.0, "through": "2 N, 1 Si, 3 Ta", "top_eV": 3.52}]}}}}, "doubts": ["Some of these results are doubtful; see the notes after them."], "notes_on_the_results": {"doubts": ["In cell 1, at the lowest site one of the host's Si atoms has moved 3.0 Å, to another place. The search can miss lower sites of that sort, and the way to this one wasn't calculated.", "In cell 1, the motion across the highest saddle is chiefly that of the host's atoms, so the guest's own vibrations give a poor prefactor.", "In cell 1, a hop that seemed lower was passed over, as DFT's runs on it didn't converge, so a lower chain may be missed.", "In cell 2, some or all of the glass's moves at the lowest site lead, without the guest, to a state 0.37 eV lower in r²SCAN. That energy counts from the lower glass, and the values that rest on it are unsure by as much.", "In cell 3, at the lowest site one of the host's N atoms has moved 4.3 Å, to another place. The search can miss lower sites of that sort, and the way to this one wasn't calculated.", "In cell 3, a site of the chain moved over 1 Å from all its sites when DFT relaxed it, so the chain may not join there as it does on the potential.", "In cell 3, the motion across the highest saddle is chiefly that of the host's atoms, so the guest's own vibrations give a poor prefactor."]}, "run_times": ["r²SCAN relaxation of the glass alone, in VASP, 3 runs (110 atoms): 394 to 551 s each on 16 vCPUs (AMD EPYC, Intel Xeon).", "a map of the guest's sites and hops on the learned potential PET-MAD-S 1.6, 3 runs (111 atoms): 6,228 to 7,789 s each on 32 vCPUs (AMD EPYC, Intel Xeon).", "r²SCAN single points, relaxations and vibrations at the guest's sites, in VASP, 6 runs (111 atoms): 549 to 2,467 s each on 32 vCPUs (AMD EPYC, Intel Xeon).", "final r²SCAN single point without spin, in VASP, 11 runs (110 to 111 atoms): 650 to 1,476 s each on 32 vCPUs (AMD EPYC, Intel Xeon).", "final r²SCAN single point with spin, in VASP, 3 runs (110 atoms): 1,264 to 1,967 s each on 32 vCPUs (AMD EPYC, Intel Xeon).", "r²SCAN single points with and without spin, in VASP, 8 runs (110 to 111 atoms): 393 to 808 s each on 16 vCPUs (AMD EPYC, Intel Xeon).", "final PBEsol single point without spin, in VASP, 11 runs (110 to 111 atoms): 256 to 569 s each on 32 vCPUs (AMD EPYC, Intel Xeon).", "final RPBE single point without spin, in VASP, 11 runs (110 to 111 atoms): 286 to 647 s each on 32 vCPUs (AMD EPYC, Intel Xeon).", "r²SCAN relaxation of the glass with its guest taken out, in VASP, 19 runs (110 atoms): 437 to 2,070 s each on 16 vCPUs (AMD EPYC, Intel Xeon).", "r²SCAN single points, saddles and vibrations along the guest's chains of hops, in VASP, 3 runs (111 atoms): 10,171 to 15,420 s each on 32 vCPUs (AMD EPYC).", "the guest in the host's atoms' places, on the learned potential PET-MAD-S 1.6, 3 runs (111 atoms): 1,489 to 2,389 s each on 32 vCPUs (AMD EPYC).", "r²SCAN single points of the guest's gas or crystal, in VASP (2 atoms): 239 s on 16 vCPUs (AMD EPYC).", "PBEsol single points of the guest's gas or crystal, in VASP (2 atoms): 205 s on 16 vCPUs (AMD EPYC).", "RPBE single points of the guest's gas or crystal, in VASP (2 atoms): 205 s on 16 vCPUs (AMD EPYC)."]}